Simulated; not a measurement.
{"formula": "CdCO3", "space_group": "R-3c", "property": "the elastic constants, and the bulk, shear and Young's moduli", "method": {"name": "small strains, starting from the crystal as relaxed in BEEF-vdW", "program": "VASP 6.6.1", "run_in": "BEEF-vdW", "as_run": ["VASP strained the relaxed crystal, in BEEF-vdW."], "by_quantity": ["bulk modulus: BEEF-vdW, Hill's mean"], "in_general": "The cell is strained slightly along each independent direction, its atoms are relaxed, and the elastic constants are read from the stresses, in the ground state's own method and magnetic order. The moduli are Hill's means for a dense polycrystal at 0 K. They say how a perfect crystal gives at first, and nothing of when it yields or breaks. Our DFT code, VASP or ABINIT gives the forces and stresses, and our own scripts fit the constants to them. Outside our DFT code they also relax the atoms, and they correct VASP's stress for its cutoff."}, "notes": ["VASP strained the relaxed crystal, in BEEF-vdW."], "structure": {"cell": {"a": 5.018, "c": 16.774}, "sites": [["Cd", "6b", 0, 0, 0], ["C", "6a", 0, 0, 0.25], ["O", "18e", 0.2582, 0, 0.25]], "relaxed_in": "BEEF-vdW", "starting_structure": "a measured one from the Crystallography Open Database"}, "values": {"bulk_modulus_in_GPa": 84, "shear_modulus_in_GPa": 32, "Young's_modulus_in_GPa": 85}, "notes_on_the_results": {"notes": ["Elastic constants in GPa (atoms relaxed under strains of about 1%, x along a and y in the plane of a and b): C₁₁ = 157, C₁₂ = 75.6, C₁₃ = 59.8, C₃₃ = 90.3, C₄₄ = 29.1, C₁₄ = 8.9.", "A polycrystal, by Hill's mean: bulk modulus 84.0 GPa, shear modulus 32.1 GPa, Young's modulus 85.3 GPa, Poisson's ratio 0.33."]}, "run_times": {"this_calculation": ["The learned potential PET-OMat, finite-difference Hessian to precondition DFT's relaxation, 4 runs (10 atoms): 5 s each on 4 vCPUs (AMD EPYC), summing to 20 s.", "VASP, BEEF-vdW relaxation in a fixed cell for the elastic constants, 4 runs (10 atoms, 196 k-points): from 2.5 min to 4.1 min (both of those: 3 steps) on 16 vCPUs, summing to 13 min.", "Together these used 3.4 vCPU-hours."]}}